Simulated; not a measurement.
{"title": "Diffusion of Mn through PtAl₂, by Al vacancies", "series": ["Guests in PtAl₂, on the Al site", "Mn in intermetallic compounds, on a host atom's site"], "method": "Plane-wave PAW DFT in our DFT code, in a neutral periodic cell of the ideal crystal, of fixed size, at 0 K, with no zero-point energy or spin–orbit coupling. The learned potential PET-OMat-S 1.0 proposed starting structures, and gives none of the values. r²SCAN relaxed them with quicker settings: a 2×2×2 k-mesh, a smearing of 0.2 eV, coarser grids, larger cores for a host's late metals, and plane waves that fade out around 390 eV. r²SCAN's energies are single points at those structures, on a 6×6×6 mesh (interpolated from a coarser one) with that cutoff at 570 eV and a search for lower electronic and magnetic states, and are extrapolated from a smearing of 0.1 eV to none. PBEsol, RPBE and optB86b-vdW gave single points on the coarse mesh, with spin only where r²SCAN has moments and with those structures stretched to each one's own lattice, and take r²SCAN's correction for the mesh.", "search": "The potential found 13 forms and tried 70 paths between them. r²SCAN then made 14 relaxations, screened the saddles that could matter by single points, and made 10 climbing-image elastic bands, from bent starts. No saddle's vibrations were calculated. The search allows one vacancy, within 5.4 Å of the guest, and at most one host atom on a wrong site, so it leaves out clusters of vacancies. This is diffusion through the perfect lattice, while in a real film grain boundaries are often much faster.", "definitions": "The migration barrier is the highest saddle of the lowest path found on which the guest can travel without end, over the defect's lowest form. The pair has to travel as a whole, so the vacancy must also get round the guest, or leave it and come back. A binding energy is positive where the two attract. The activation energies are the highest saddle over the lone guest on its site, with and without the cost of making the vacancy, and hold at low temperature while few guests are paired. But where a vacancy costs less than the binding energy, most guests on these sites are paired in equilibrium, so the one with equilibrium vacancies counts from the pair, and equals the migration barrier. Clusters aren't allowed for. A guest that prefers another sort of site has to pay that difference too. A removed host atom goes to a reservoir at either of two limits. Each is where the host meets that pure element (face-centred cubic Pt; face-centred cubic Al) or, if that comes first, where the other element's vacancies cost nothing. Each method has its own limits, which are named as in r²SCAN. These are outer bounds, which ignore antisites, the host's other compounds and any that the guest would form. A relaxation volume is by how much the defect would swell a free crystal, and directions are on the conventional cell's three axes.", "known_errors": "Against measurements, the main method's activation energies with equilibrium vacancies, taken at a pure element's chemical potential or midway between the two and not at these records' narrower limits, were 51% off on average (2.25 eV, and at worst 101% too high, for Mo in MoSi₂) for 10 cases in TiC, ZrC, NbC, NiAl, MoSi₂, TiSi₂, CoSi₂ and TiN, and 9 were too high. That misses our mark for the values. The other functionals erred alike. The cell's size and the search's limits explain a part. The rest, which wasn't tested, is probably that real samples are off stoichiometry, and diffuse by clusters of defects or along boundaries. So diffusion in a real film may be many decades faster. The barrier wasn't checked apart from the other terms. In tests, a final mesh 1.6 times as dense moved 9 barriers by 0.01 eV on average (0.4% of their size, and 0.03 eV at most), and 21 vacancies' formation energies by 0.03 eV on average (1.4% of their size, and 0.13 eV at most). Cells of twice the size moved 14 barriers by 0.09 eV on average (3.0% of their size, and 0.39 eV at most), and 12 vacancies' formation energies by 0.07 eV on average (2.3% of their size, and 0.29 eV at most). VASP in our DFT code's place moved 7 barriers by 0.01 eV on average (0.3% of their size, and 0.02 eV at most), and 4 vacancies' formation energies by 0.01 eV on average (0.3% of their size, and 0.02 eV at most). The search can miss a lower path or form. Of 53 routes that a test searched again, twice as hard and with other potentials, 4 ended with a saddle or a resting form over 0.1 eV lower, and 2 with one that much higher, by up to 23% of the barrier. Binding energies are less sure in proportion. The denser mesh moved 7 of them by 0.03 eV on average (9% of their size, and 0.06 eV at most), and the larger cells moved 10 by 0.04 eV (10%, and 0.14 eV at most).", "host": {"name": "PtAl₂", "structure": "fluorite", "space_group": "Fm-3m (225)", "r²SCAN lattice constants, Å": [5.906, 5.906, 5.906], "r²SCAN bulk modulus, GPa": 141, "supercell": "96 sites, at least 11.81 Å from their images", "formation energy, eV per atom": {"r²SCAN": -0.97, "PBEsol": -0.87, "RPBE": -0.88, "optB86b-vdW": -0.88}, "r²SCAN mean Bader charges, e": {"Pt": -4.03, "Al": 2.02}, "r²SCAN chemical potentials, in eV from the pure elements'": {"Pt-rich": {"Pt": 0.0, "Al": -1.45}, "Al-rich": {"Pt": -2.9, "Al": 0.0}}}, "values": {"migration barrier, eV": {"r²SCAN": 1.03, "PBEsol": 0.91, "RPBE": 0.87, "optB86b-vdW": 0.88}, "vacancy's formation energy, eV": {"against pure Al": {"r²SCAN": 2.47, "PBEsol": 2.51, "RPBE": 2.12, "optB86b-vdW": 2.34}, "Pt-rich": {"r²SCAN": 1.02, "PBEsol": 1.21, "RPBE": 0.8, "optB86b-vdW": 1.01}, "Al-rich": {"r²SCAN": 2.47, "PBEsol": 2.51, "RPBE": 2.12, "optB86b-vdW": 2.34}}, "activation energy with equilibrium vacancies, eV": {"Pt-rich": {"r²SCAN": 2.05, "PBEsol": 2.13, "RPBE": 1.69, "optB86b-vdW": 1.91}, "Al-rich": {"r²SCAN": 3.5, "PBEsol": 3.43, "RPBE": 3.01, "optB86b-vdW": 3.23}}, "binding energy of the lowest pair, eV": {"r²SCAN": 0.0, "PBEsol": -0.01, "RPBE": -0.01, "optB86b-vdW": -0.01}, "activation energy at a fixed concentration of vacancies, eV": {"r²SCAN": 1.03, "PBEsol": 0.92, "RPBE": 0.88, "optB86b-vdW": 0.9}, "r²SCAN binding energy of a pair 5.11 Å apart, eV": 0.0, "the path's highest hop that moves the guest": {"in which": "the guest moves 2.77 Å", "its top over the lowest pair, eV": {"r²SCAN": 0.71, "PBEsol": 0.76, "RPBE": 0.63, "optB86b-vdW": 0.72}}, "directions": "That barrier is for travel in all three dimensions.", "agreement": "r²SCAN, PBEsol, RPBE and optB86b-vdW put the migration barrier from 0.87 to 1.03 eV, a spread of 16% of r²SCAN's value."}, "rates": {"about": "Each is log₁₀ of a rate in s⁻¹, as ν exp(−E/kT) with that functional's energy. ν is 4.6 THz, the frequency in a sine-shaped well of the limiting hop's r²SCAN height, length and mass. That leaves out the entropy and the number of equivalent hops, which can add two or more decades, and an error of 0.1 eV is 0.75 decades at 400 °C.", "one pair's passages over the highest saddle": {"100 °C": {"r²SCAN": -1.2, "PBEsol": 0.4, "RPBE": 0.9, "optB86b-vdW": 0.7}, "400 °C": {"r²SCAN": 5.0, "PBEsol": 5.9, "RPBE": 6.1, "optB86b-vdW": 6.1}, "800 °C": {"r²SCAN": 7.8, "PBEsol": 8.4, "RPBE": 8.6, "optB86b-vdW": 8.5}}}, "the lowest form, in r²SCAN": {"form": "The guest is on a site of Al, 0.08 Å from its centre. Empty site: Al (5.0 Å from the guest).", "guest's nearest atoms' distances, Å": {"Pt": [2.58, 2.61, 2.61, 2.61], "Al": [2.93, 2.93, 2.93, 2.99, 2.99, 2.99]}, "guest's Bader charge, e": 0.87, "guest's Bader volume, Å³": 12.9, "guest's moment, μB": 4.04, "relaxation volume, Å³": -4.3, "atoms around the guest (x y z from it, Å)": "Pt -1.49 1.49 -1.49; Pt 1.53 -1.53 -1.46; Pt 1.53 1.46 1.53; Pt -1.46 -1.53 1.53; Al 0.03 -0.02 -2.93; Al -2.93 -0.02 0.03; Al 0.03 2.93 0.03; Al 0.05 -2.99 0.05; Al 2.99 -0.05 0.05; Al 0.05 -0.05 2.99"}, "the highest saddle, in r²SCAN": {"on a hop in which": "an atom of Al moves 2.92 Å", "that atom's nearest atoms' distances, Å": {"Pt": [2.41, 2.42, 3.09, 3.11], "Mn": [2.87], "Al": [2.92, 2.93, 2.94]}, "guest's nearest atoms' distances, Å": {"Pt": [2.58, 2.58, 2.61, 2.61], "Al": [2.87, 2.93, 2.94, 2.95, 2.96, 3.0]}, "guest's Bader charge, e": 0.82, "guest's Bader volume, Å³": 13.0, "guest's moment, μB": 4.0, "relaxation volume, Å³": -1.9, "atoms around the guest (x y z from it, Å)": "Pt 1.39 -1.52 -1.55; Pt 1.52 1.46 1.48; Pt -1.48 -1.54 1.50; Pt -1.51 1.61 -1.40; Al -1.45 -0.58 -2.41; Al 2.93 -0.03 -0.06; Al -2.94 0.00 0.04; Al 0.02 -0.03 2.95; Al 0.05 2.96 0.03; Al -0.02 -3.00 -0.02"}, "path": {"about": "Energies here are r²SCAN's with the quicker settings, over form A, which is the lowest with the final ones. These hops can be repeated without end, and each round advances the guest by 2.09 Å along [1 -1 0] on average.", "forms": {"A": {"energy, eV": 0.0, "form": "The guest is on a site of Al, 0.08 Å from its centre. Empty site: Al (5.0 Å from the guest)."}, "B": {"energy, eV": 0.01, "form": "The guest is on a site of Al, 0.03 Å from its centre. Empty site: Al (4.2 Å from the guest)."}, "C": {"energy, eV": 0.03, "form": "The guest is on a site of Al, 0.09 Å from its centre. Empty site: Al (2.9 Å from the guest)."}}, "hops": [{"from": "B", "to": "C", "in which": "an atom of Al moves 2.92 Å", "top, eV": 1.01}, {"from": "C", "to": "C", "in which": "the guest moves 2.77 Å", "top, eV": 0.75}, {"from": "C", "to": "B", "in which": "an atom of Al moves 2.92 Å", "top, eV": 1.01}]}, "run_times": ["r²SCAN relaxation of the perfect supercell, in our DFT code (96 atoms): 54 s on 16 vCPUs (Intel Xeon).", "r²SCAN single points at the full cutoff, on the fine mesh with a search for lower electronic states, and on the coarse mesh, in our DFT code, 8 runs (95 to 96 atoms): 24 to 35 s each on one H100.", "single points in PBEsol, RPBE, optB86b-vdW, in our DFT code, 4 runs (95 to 96 atoms): 12 to 78 s each on one H100.", "relaxations of a reference crystal or molecule in each functional, in our DFT code, 8 runs (1 to 3 atoms): 6 to 145 s each on 8 vCPUs (AMD EPYC, Intel Xeon).", "a search for forms and paths with the learned potential PET-OMat-S 1.0, which only proposes structures (95 atoms): 726 s on 8 vCPUs (Intel Xeon).", "a stretch of the search for the lowest path, which is many r²SCAN relaxations and elastic bands, in our DFT code (95 atoms): 222 s on one H100.", "a search for single sites' forms with the learned potential PET-OMat-S 1.0, which only proposes structures, 2 runs (95 to 96 atoms): 48 to 190 s each on 4 vCPUs (AMD EPYC, Intel Xeon).", "r²SCAN relaxations of one site, in our DFT code, 2 runs (95 to 96 atoms): 23 to 133 s each on 8 vCPUs (AMD EPYC, AMD EPYC 9755)."]}